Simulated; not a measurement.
{"formula": "Ca2ZnSb2", "space_group": "P2_1/c", "property": "Mössbauer parameters", "of": {"nucleus": "121Sb"}, "method": {"name": "r²SCAN+rVV10", "program": "dft", "known_error": "In our tests its isomer shifts missed 16 measured ones by 0.5 mm/s on average, and its quadrupole couplings missed 83 measured ones of various elements, three of them Sb's, by 10% in the median."}, "notes": ["The parameters are for atoms at rest. Velocities are for the γ ray of 37.13 keV. The coupling is eQVzz, for the ground level's tabulated quadrupole moment Q of −543 mb (Stone, IAEA, INDC(NDS)-0833, 2021). A site's number counts its element's sites in the structure's order.", "The isomer shift is against InSb, from the density at the nucleus by a straight line that is fitted to the measured shifts of 16 sites. In our tests that line put InSb itself at +0.47 mm/s, and not at zero. How well it ranks similar crystals hasn't been tested.", "Spin–orbit coupling is left out, which can move the gradients at and beside Sb. In our tests it moved some heavy elements' by next to nothing, and Bi's in Bi₂Se₃ by over half.", "The remaining notes are on the crystal's structure and ground state.", "Without spin–orbit coupling, a narrow gap in r²SCAN+rVV10 of a compound of Sb, Te, Hg or Tl can be too wide as well as too narrow.", "With spin–orbit coupling a gap in r²SCAN+rVV10 is usually too narrow, so it needn't be nearer the real one than the gap without."], "caution": "The crystal's structure or ground state is in some doubt; see the notes after the results.", "structure": {"cell": {"a": 9.162, "b": 7.909, "c": 7.655, "beta": 90.67}, "sites": [["Ca", "4e", 0.0961, 0.2435, 0.4994], ["Ca", "4e", 0.3543, 0.7134, 0.9909], ["Zn", "4e", 0.3786, 0.0837, 0.8314], ["Sb", "4e", 0.1311, 0.5693, 0.2554], ["Sb", "4e", 0.374, 0.0952, 0.2191]], "relaxed_in": "r²SCAN+rVV10", "starting_structure": "a calculated one from the Alexandria database"}, "values": {"sites": {"Sb1": {"isomer_shift_mm_per_s": 1.42, "quadrupole_coupling_mm_per_s": -7.41, "Vzz_1e21_V_per_m2": 16.9, "asymmetry": 0.15, "Vzz_axis": "towards a neighbouring Zn"}, "Sb2": {"isomer_shift_mm_per_s": 1.03, "quadrupole_coupling_mm_per_s": -5.37, "Vzz_1e21_V_per_m2": 12.3, "asymmetry": 0.68, "Vzz_axis": "at 26° to its shortest bond (to Zn)"}}, "mean_isomer_shift_mm_per_s": 1.23}, "ground_state": {"method": "r²SCAN+rVV10", "program": "dft", "energy_above_hull_meV_per_atom": 11, "magnetic_order": "none"}, "notes_on_the_results": {"notes": ["By Löwdin's projections, Sb1's valence shell holds 1.60 s and 4.33 p electrons, of which the p orbital along the axis of Vzz holds 1.36 electrons, and the two across it 1.49 each on average; Sb2's valence shell holds 1.68 s and 4.35 p electrons, of which the p orbital along the axis of Vzz holds 1.40 electrons, and the two across it 1.48 each on average. These counts move charge from anions to cations, so they compare only between sites with like neighbours, and to about 0.03 electron. In our tests an imbalance of under 0.2 electron followed the gradient poorly. In a few test crystals an s electron was worth about −19 mm/s of shift, and a p electron +1.", "The remaining notes are on the crystal's structure and ground state.", "The crystal lies 11 meV per atom above another structure of this formula, one built by analogy with a form of Ca₂CdSb₂, in space group Pnma."]}, "run_times": {"this_property": ["r²SCAN+rVV10 single point with electric field gradients (20 atoms, 72 k-points): 24 s on 16 vCPUs (Intel Xeon).", "r²SCAN+rVV10 single point (20 atoms, 72 k-points): 40 s on 16 vCPUs (Intel Xeon).", "Together these used 17 vCPU-minutes."]}}